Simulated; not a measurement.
{"formula": "Ag3AsO4", "space_group": "P-43n", "property": "surface energy and work function", "of": {"face": "(2 1 1)", "terminations": ["2 O, with Ag at 0.18 Å beneath it as cut", "O, with Ag at 0.98 Å beneath it as cut"]}, "method": {"name": "r²SCAN on a slab", "program": "dft", "known_error": "In our r²SCAN tests, work functions were 0.2 eV too low on average and up to 0.7 (37 faces of 16 crystals), and five elements' mean surface energies within 21% of measurement; compounds' are untested."}, "notes": ["The surface stress is rough: in our test on one face of a metal, it went from 0.8 to 1.9 N/m with the mesh and the thickness.", "The cut parts a slightly buckled plane of atoms, and a face that ends in the whole plane can have very different values.", "The cut breaks 17.3 Ag–O (2.37 Å) and 4.3 Ag–Ag (3.07 Å) bonds per nm², for the two new faces together.", "The slab's two sides differ, so its energy and stress are their means, and any pair of numbers is in the order of the terminations.", "The slab is bare and stoichiometric. A learned potential (PET-OMat) chose its cut and starting positions, from which r²SCAN relaxed it, with its middle held. A reconstruction may have been missed, and no other thickness was tried.", "The remaining notes are on the crystal's structure and ground state.", "A real form can lie above another if it is made at high pressure or temperature. DFT can also misrank two forms, as r²SCAN puts rutile above anatase, and hcp Co above bcc.", "r²SCAN puts Cu's and Ag's filled d levels too high, so such a compound's gap is typically 0.8 to 1.5 eV too narrow, and can close."], "caution": "Some of these results are doubtful; see the notes after them.", "structure": {"cell": {"a": 6.139}, "sites": [["Ag", "6c", 0.25, 0.5, 0], ["As", "2a", 0, 0, 0], ["O", "8e", 0.1601, 0.1601, 0.1601]], "relaxed_in": "r²SCAN", "starting_structure": "a calculated one from the Materials Project", "slab": {"atoms": 80, "thickness_A": 12.5, "surface_cell": {"a": 8.68, "b": 10.63, "gamma": 90.0}}}, "values": {"mean_surface_energy_J_per_m2": 0.54, "work_function_eV": null, "mean_tensile_surface_stress_averaged_over_directions_N_per_m": 0.0, "outer_atoms_move_out_from_slab_middle_A": [{"O": {"least": -0.18, "greatest": 0.04}}, {"O": -0.39}]}, "ground_state": {"method": "r²SCAN", "program": "dft", "energy_above_hull_meV_per_atom": 9, "magnetic_order": "none"}, "notes_on_the_results": {"notes": ["The crystal has next to no gap, but the slab has one of 0.32 eV, and its Fermi level is taken at the middle of that. So its levels are unreliable, and aren't given as values.", "Relaxing moves Ag atoms by up to 1.2 Å, so the values are of a face that has rearranged, and may no longer end as it was cut.", "The remaining notes are on the crystal's structure and ground state.", "The crystal lies 9 meV per atom above another structure of this formula, one built by analogy with a form of Ag₃VO₄, in space group C2/c."]}, "run_times": {"this_property": ["The learned potential PET-OMat, first guess at the structure, which DFT may not use (16 atoms): 10 s on 4 vCPUs (AMD EPYC).", "The learned potential PET-OMat, screening and relaxations of candidate slabs, 3 runs (at most 112 atoms): from 2.4 min (1 face) to 6.8 min (8 faces) on 16 vCPUs (Intel Xeon), summing to 12 min.", "r²SCAN relaxation in a fixed cell, 3 runs (cell with vacuum): from 17 min (80 atoms, 20 k-points, 5 steps) to 38 min (48 atoms, 30 k-points, 9 steps) on 16 vCPUs (AMD EPYC), summing to 75 min.", "r²SCAN single point, 6 runs: from 35 s (32 atoms, 539 k-points) to 7.3 min (80 atoms, 42 k-points, cell with vacuum) on 16 vCPUs (AMD EPYC), summing to 18 min.", "r²SCAN single point with band energies, 2 runs (cell with vacuum): 5.1 min (64 atoms, 49 k-points, bands at 11 k-points) and 13 min (80 atoms, 42 k-points, bands at 14 k-points) on 16 vCPUs (AMD EPYC).", "Together these used 33 vCPU-hours.", "These runs were for 3 cuts of its faces together."]}}